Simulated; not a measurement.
{"formula": "Ba3Al3As5", "space_group": "R-3c", "property": "point defect", "of": {"defect": "Co on Al's site", "site": ["Al", "18e", 0.271, 0, 0.25]}, "method": {"name": "HSE06 supercell at one k-point, with the atoms held where r²SCAN+rVV10 left them after a search in PBEsol, and corrected for its size", "program": "VASP 6.6.1, with our DFT code for the band gap and the permittivities, and pydefect 0.10.1 for the correction", "known_error": "Twelve levels of V to Ni in five semiconductors, none an oxide or halide, lay 0.2 eV too near the valence band on average and up to 0.75."}, "notes": ["VASP then ran HSE06 on five of the defect's structures and on the perfect cell, with the atoms held. Those are the states that were stable in r²SCAN or might become so, with any other spin that lay lowest in PBEsol but that neither of the two could hold, and the hybrid hasn't tested any other charge. The valence-band top is the perfect cell's highest level, moved by r²SCAN's step from its k-point to the true top, and the gap of 1.9 eV is HSE06's by our DFT code.", "Where Co has a partly filled d or f shell, its levels are less sure, since its structures and spins come from semilocal functionals, and a hybrid too can misplace such a shell.", "An electron that might trap itself beside it wasn't sought. Only the nearest neighbours are listed, so longer bonds may be left out.", "The remaining notes are on the crystal's structure and ground state.", "The gap in r²SCAN+rVV10 is typically 20 to 30% too narrow, by our tests."], "caution": "Some of these results are doubtful; see the notes after them.", "values": {"host_band_gap_eV": 1.95, "stable_charges": [0, -1, -2], "transition_levels": [{"charges": "0/-1", "above_valence_band_eV": 0.37, "below_conduction_band_eV": 1.58}, {"charges": "-1/-2", "above_valence_band_eV": 1.39, "below_conduction_band_eV": 0.56}]}, "structure": {"cell": {"a": 14.969, "c": 29.713}, "sites": [["Ba", "6a", 0, 0, 0.25], ["Ba", "12c", 0, 0, 0.1017], ["Ba", "36f", 0.0243, 0.472, 0.3272], ["Al", "18e", 0.271, 0, 0.25], ["Al", "36f", 0.0315, 0.4767, 0.0489], ["As", "18e", 0.6306, 0, 0.25], ["As", "36f", 0.0393, 0.2237, 0.9313], ["As", "36f", 0.0633, 0.1988, 0.3117]], "relaxed_in": "r²SCAN+rVV10", "starting_structure": "a measured one from the Crystallography Open Database"}, "ground_state": {"method": "r²SCAN+rVV10", "program": "our DFT code", "energy_above_hull_meV_per_atom": 0, "magnetic_order": "none"}, "notes_on_the_results": {"notes": ["Charges from +2 to −4 were calculated, in a supercell of 66 atoms whose images lie 13.1 Å apart. There, at one mean-value k-point, away from Γ, VASP relaxed 40 defect structures with PBEsol, and then, with r²SCAN+rVV10, the best at each charge that the defect held. A relaxation stops, often at its first step in the second functional, once it is predicted to gain under 4 meV more in the first or 8 meV in the second, and that gain is counted. One that runs out of steps may have up to 50 meV left. The size correction (after Kumagai and Oba) uses a static permittivity of 16.1. Of two sites it is on the one that is lowest at a charge of 0, by 0.07 eV in PBEsol. Its other charges were started only there, and on another site its levels may differ.", "As the Fermi level rises through the gap, the defect's charge goes from 0 to −1, then −2. (0/−1) lies 0.37 eV above the valence-band top and 1.58 eV below the conduction-band bottom. (−1/−2) lies 1.39 eV above the valence-band top and 0.56 eV below the conduction-band bottom. No positive state was found to be stable in the gap.", "Counting from the valence-band top, the study from r²SCAN+rVV10's energies, in the same gap, has (0/−1) at 0.51 eV; (−1/−2) at 1.32 eV.", "At a charge of 0, with two unpaired electrons and 85% of the atoms' spin on one Co, it has 4 As at 2.37 to 2.53 Å, where Al had 4 As at 2.46 to 2.54 Å. At a charge of −1, with three unpaired electrons and 92% of the atoms' spin on one Co, it has 4 As at 2.46 to 2.57 Å and 2 Al at 2.94 Å, where Al had 4 As at 2.46 to 2.54 Å and 2 Al at 3.06 Å. At a charge of −2, with two unpaired electrons and 98% of the atoms' spin on one Co, it has 4 As at 2.53 to 2.63 Å and 2 Al at 2.74 to 2.94 Å, where Al had 4 As at 2.46 to 2.54 Å and 1 Al at 3.06 Å.", "In r²SCAN another spin lay about as low at a charge of 0. The hybrid may not have been run with that spin, so such a charge may be more stable than it seems here."]}, "run_times": {"this_property": ["Our DFT code, r²SCAN single point, 2 runs (66 atoms): 17 s (9 k-points) and 25 s (3×3×3 k-mesh) on 16 vCPUs (AMD EPYC).", "Our DFT code, r²SCAN single point with band energies, 3 runs (66 atoms): from 31 s (16 k-points, bands at 4 k-points) to 75 s (9 k-points, bands at 25 k-points) on 16 vCPUs (AMD EPYC), summing to 2.9 min.", "Our DFT code, HSE06 single point (66 atoms, 4 k-points): 9.6 min on 32 vCPUs (AMD EPYC).", "Our DFT code, r²SCAN DFPT Γ-point phonons, permittivity and Born charges with their ground state (66 atoms, 2×2×2 k-mesh, further k-points of its own for the field's response): 7.6 min on 16 vCPUs (AMD EPYC).", "pydefect, finite-size charge corrections, 47 runs: 2 to 6 s each on 4 vCPUs, summing to 2.4 min.", "Its runs, timed or not, include those on the perfect crystal, and the semilocal search for the defect's structures."]}}